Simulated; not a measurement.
{"formula": "ScZrAu2Ga2", "space_group": "P-6m2", "property": "Bader charges", "method": {"name": "r²SCAN, with Bader's analysis of the density", "program": "our DFT code", "known_error": "In our tests on over 100 crystals, our DFT code's and VASP's mean charges of an element differed by 0.01 e in the median, and by about 0.3 e at most, in perchlorates, where our DFT code's match a calculation with all the electrons."}, "notes": ["A Bader charge is not an oxidation state: in a salt it's usually smaller, and in an alloy it also counts how the atoms share the space.", "Our own script averages the atoms' charges, and gives any maximum of the density on a bond between two like atoms of a non-metal or metalloid to those atoms.", "Electrons between the atoms, as in an electride, count as an atom's unless the density has a maximum there.", "The values leave out spin–orbit coupling."], "values": {"mean_charges_e": {"Sc": 1.66, "Zr": 1.55, "Au": -1.45, "Ga": -0.16}, "mean_basin_volumes_Å3": {"Sc": 11.2, "Zr": 15.0, "Au": 25.1, "Ga": 16.9}}, "structure": {"cell": {"a": 4.368, "c": 6.674}, "sites": [["Sc", "1a", 0, 0, 0], ["Zr", "1b", 0, 0, 0.5], ["Au", "2h", "1/3", "2/3", 0.2239], ["Ga", "2i", "2/3", "1/3", 0.2874]], "relaxed_in": "r²SCAN", "starting_structure": "a calculated one from the Open Quantum Materials Database"}, "ground_state": {"method": "r²SCAN", "program": "our DFT code", "energy_above_hull_meV_per_atom": 22, "magnetic_order": "none"}, "run_times": {"this_property": ["Our DFT code, r²SCAN single point with Bader charges (6 atoms, 968 k-points): 24 s on 4 vCPUs (AMD EPYC)."]}}